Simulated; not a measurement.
{"material": "NbNi₃ on CdZnTe₂(001)", "family": "metallic compounds on III–V and II–VI semiconductors", "design": {"semiconductor": "CdZnTe2", "face": "(001)", "contact": "NbNi3"}, "name": "NbNi₃ on CdZnTe₂(001)", "semiconductor": "CdZnTe2", "semiconductor_face": "(001)", "contact": "NbNi3", "contact_structure": "relaxed from COD 1522733", "contact_space_group": "Pmmn", "spin": "none, so any magnetic order is left out", "terminating_element": null, "segregated_element": null, "method": "Periodic cells of alternating semiconductor and contact, each with two interfaces and its own orientation of the contact, which takes the strain. The learned potential PET-MAD chose each cell's endings and arrangement. Our DFT code then relaxed all but the semiconductor's middle in r²SCAN (PAW, 480 eV). A barrier joins r²SCAN's Fermi level to the bulk's HSE06 band edges through the electrostatic potential in that middle, with spin–orbit coupling in the valence edge. It and the interface energy are means of the cell's two interfaces. The interface energy is against the bulk semiconductor and the strained contact, whose strain energy is the learned potential's, at the chemical potentials given, which are in the middle of any range that is left free, and against the pure element for any added atoms. That with no reservoir has each cell at the potentials that favour it least, of those that the two crystals allow with the difference between the two mixed elements held as given. A relaxation has settled once its forces are under 0.12 eV/Å and the next step promises under 0.03 eV, or once they are under 0.35 eV/Å and two steps have gained under 0.03 eV.", "check_against_measurements": {"summary": "This method failed its comparison with measurements on such contacts. Against 47 published barriers of cleanly laid contacts on III–V crystals, nearly all pure metals and two on an antimony-covered face, it was 0.30 eV off (root mean square), and 0.19 eV too low on average. The difference between two contacts on one crystal was 0.22 eV off, which is worse than the 0.17 eV of predicting none, though the difference between two semiconductors under one metal did beat that. These compounds, the ordered alloys and interface energies are unchecked. So these values are this method's, and aren't known to be a real contact's.", "properties": {}}, "notes": ["every interface is clean and at 0 K; the search lets the outer 3 to 4 Å of each crystal mix, which for a reactive metal can take up most or all of the contact, as that may be only 11 Å thick", "the search is short and can miss the lowest arrangement, and the barriers have no image lowering or band bending", "the k-mesh is shifted to leave out the zone's centre, so states at a band's very edge aren't sampled; a negative barrier means that the Fermi level lies in the band, and its size is rough", "VASP supplied the band edges' small steps from the k-mesh to the true extrema, and the spin–orbit shift", "the two mixed elements' chemical potentials differ as the energies of formation of CdTe and ZnTe do, or as nearly as the contact allows", "CdZnTe₂ is an ordered crystal, which stands for the alloy with equal parts", "a parent compound's calculated gap is 0.2 to 0.4 eV too narrow, so this crystal's is probably narrower than the real alloy's", "the comparison with measurements above has no II–VI crystal; in a separate one, electron barriers on ZnS, ZnTe and CdTe were nearly 0.4 eV too low"], "caution": "Some of these results are doubtful; see the notes after them.", "electron_barrier_eV": 0.86, "hole_barrier_eV": 0.62, "hse06_band_gap_eV": 1.48, "interface_energy_J_per_m2": 1.15, "interface_energy_with_no_reservoir_J_per_m2": 1.47, "values_are": "means over the cells", "cells_without_a_result": 0, "barrier_standard_error_eV": 0.11, "barrier_standard_error_is": "from the difference between a cell's two interfaces", "chemical_potentials_against_the_elements_eV": {"Cd": -0.56, "Zn": -0.56, "Te": -0.56, "Nb": -0.56, "Ni": -0.19}, "cells": [{"contact_face": "(010)", "contact_strains_percent": [6.0, -1.0], "area_angstrom2": 39.9, "formula": "Cd8Nb10Ni34Te18Zn8", "electron_barrier_eV": 0.89, "hole_barrier_eV": 0.59, "interface_energy_J_per_m2": 1.11, "k_mesh": [4, 4, 1], "largest_force_eV_per_angstrom": 0.045, "relaxation_settled": true, "thickest_mixed_layer_angstrom": 0.0, "contact_atoms": 44, "contact_atoms_over_3.6_angstrom_from_the_semiconductors": 28, "structure_from_the_learned_potential": {"lattice_angstrom": [[4.468, 4.468, 0.0], [-4.468, 4.468, 0.0], [3.226, 0.525, 39.909]], "species": ["Ni", "Ni", "Ni", "Ni", "Nb", "Nb", "Ni", "Ni", "Ni", "Ni", "Ni", "Ni", "Te", "Te", "Cd", "Cd", "Te", "Te", "Zn", "Zn", "Te", "Te", "Cd", "Cd", "Te", "Te", "Zn", "Zn", "Te", "Te", "Cd", "Cd", "Te", "Te", "Zn", "Zn", "Te", "Te", "Cd", "Cd", "Te", "Te", "Zn", "Zn", "Te", "Te", "Ni", "Ni", "Ni", "Ni", "Ni", "Ni", "Nb", "Nb", "Ni", "Ni", "Ni", "Ni", "Ni", "Ni", "Nb", "Nb", "Ni", "Ni", "Ni", "Ni", "Ni", "Ni", "Nb", "Nb", "Ni", "Ni", "Ni", "Ni", "Ni", "Ni", "Nb", "Nb"], "cartesian_positions_angstrom": [[1.275, 3.585, -16.061], [-3.192, 3.586, -16.059], [-0.962, 2.17, -16.058], [-0.962, 6.637, -16.058], [1.269, 5.8, -14.807], [1.269, 1.332, -14.807], [-1.009, 4.362, -14.815], [3.458, 4.362, -14.815], [-0.962, 2.164, -13.588], [-0.963, 6.632, -13.587], [-3.04, 3.501, -13.566], [1.427, 3.501, -13.568], [-0.501, 4.475, -12.35], [3.968, 4.475, -12.35], [2.033, 2.301, -11.208], [2.033, 6.768, -11.208], [-0.084, 6.699, -9.306], [-0.084, 2.231, -9.305], [0.006, -0.006, -7.842], [0.005, 4.462, -7.842], [2.234, 4.468, -6.376], [-2.234, 4.468, -6.376], [2.234, 2.234, -4.653], [2.234, 6.702, -4.653], [0.0, 6.702, -2.929], [0.0, 2.234, -2.929], [0.0, 0.0, -1.464], [0.0, 4.468, -1.464], [2.234, 4.468, 0.0], [-2.234, 4.468, 0.0], [2.234, 2.234, 1.724], [2.234, 6.702, 1.724], [0.0, 6.702, 3.447], [0.0, 2.234, 3.447], [0.0, 0.0, 4.912], [0.0, 4.468, 4.912], [2.234, 4.468, 6.376], [-2.234, 4.468, 6.376], [2.355, 2.248, 8.1], [2.133, 6.717, 8.1], [0.008, 6.432, 9.888], [0.008, 2.149, 9.748], [0.005, 8.735, 10.967], [0.012, 2.258, 12.385], [-2.087, 4.814, 12.54], [2.098, 4.818, 12.541], [0.012, 8.673, 13.685], [2.193, 2.599, 13.857], [-2.165, 2.599, 13.857], [0.012, 4.096, 13.913], [-2.224, 4.85, 15.088], [2.26, 4.848, 15.087], [0.013, 6.372, 15.083], [0.014, 1.855, 15.178], [0.017, 8.571, 16.319], [2.264, 2.672, 16.336], [-2.23, 2.673, 16.336], [0.018, 4.137, 16.373], [0.018, 6.423, 17.57], [0.018, 1.964, 17.608], [2.248, 4.946, 17.593], [-2.214, 4.946, 17.594], [0.021, 8.58, 18.834], [0.021, 4.118, 18.85], [2.259, 2.681, 18.857], [-2.216, 2.681, 18.857], [2.257, 4.85, 20.095], [-2.213, 4.85, 20.095], [0.02, 6.315, 20.099], [0.02, 1.846, 20.108], [2.257, 2.685, 21.336], [-2.213, 2.685, 21.336], [0.022, 8.58, 21.356], [0.022, 4.115, 21.361], [0.02, 6.425, 22.621], [0.02, 1.958, 22.624], [2.258, 4.958, 22.598], [-2.21, 4.958, 22.598]]}, "structure_relaxed_in_r2scan": {"lattice_angstrom": [[4.468, 4.468, 0.0], [-4.468, 4.468, 0.0], [3.234, 0.522, 39.893]], "species": ["Ni", "Ni", "Ni", "Ni", "Nb", "Nb", "Ni", "Ni", "Ni", "Ni", "Ni", "Ni", "Te", "Te", "Cd", "Cd", "Te", "Te", "Zn", "Zn", "Te", "Te", "Cd", "Cd", "Te", "Te", "Zn", "Zn", "Te", "Te", "Cd", "Cd", "Te", "Te", "Zn", "Zn", "Te", "Te", "Cd", "Cd", "Te", "Te", "Zn", "Zn", "Te", "Te", "Ni", "Ni", "Ni", "Ni", "Ni", "Ni", "Nb", "Nb", "Ni", "Ni", "Ni", "Ni", "Ni", "Ni", "Nb", "Nb", "Ni", "Ni", "Ni", "Ni", "Ni", "Ni", "Nb", "Nb", "Ni", "Ni", "Ni", "Ni", "Ni", "Ni", "Nb", "Nb"], "cartesian_positions_angstrom": [[1.274, 3.589, -16.069], [-3.194, 3.589, -16.063], [-0.956, 2.166, -16.044], [-0.96, 6.634, -16.045], [1.296, 5.802, -14.777], [1.295, 1.337, -14.775], [-0.988, 4.346, -14.816], [3.482, 4.346, -14.815], [-0.93, 2.203, -13.566], [-0.929, 6.672, -13.566], [-3.029, 3.494, -13.548], [1.439, 3.493, -13.549], [-0.495, 4.51, -12.371], [3.972, 4.511, -12.37], [1.984, 2.262, -11.231], [1.983, 6.729, -11.231], [-0.118, 6.695, -9.305], [-0.117, 2.228, -9.305], [0.007, -0.004, -7.841], [0.007, 4.463, -7.84], [2.234, 4.468, -6.376], [-2.234, 4.468, -6.376], [2.234, 2.234, -4.653], [2.234, 6.702, -4.653], [0.0, 6.702, -2.929], [0.0, 2.234, -2.929], [0.0, 0.0, -1.464], [0.0, 4.468, -1.464], [2.234, 4.468, 0.0], [-2.234, 4.468, 0.0], [2.234, 2.234, 1.724], [2.234, 6.702, 1.724], [0.0, 6.702, 3.447], [0.0, 2.234, 3.447], [0.0, 0.0, 4.912], [0.0, 4.468, 4.912], [2.234, 4.468, 6.376], [-2.234, 4.468, 6.376], [2.349, 2.251, 8.103], [2.131, 6.719, 8.104], [0.006, 6.417, 9.87], [0.006, 2.101, 9.761], [0.004, 8.689, 11.013], [0.008, 2.281, 12.382], [-2.07, 4.858, 12.56], [2.083, 4.858, 12.561], [0.009, 8.646, 13.683], [2.208, 2.634, 13.844], [-2.187, 2.633, 13.844], [0.007, 4.103, 13.921], [-2.244, 4.83, 15.087], [2.264, 4.829, 15.088], [0.012, 6.387, 15.056], [0.012, 1.851, 15.155], [0.015, 8.564, 16.343], [2.262, 2.674, 16.34], [-2.233, 2.674, 16.34], [0.016, 4.117, 16.387], [0.015, 6.428, 17.571], [0.017, 1.963, 17.618], [2.25, 4.955, 17.592], [-2.213, 4.956, 17.591], [0.021, 8.571, 18.829], [0.021, 4.114, 18.841], [2.253, 2.689, 18.859], [-2.219, 2.689, 18.86], [2.259, 4.853, 20.094], [-2.214, 4.852, 20.093], [0.018, 6.295, 20.094], [0.017, 1.828, 20.105], [2.254, 2.692, 21.328], [-2.216, 2.692, 21.328], [0.02, 8.575, 21.363], [0.019, 4.108, 21.37], [0.015, 6.429, 22.614], [0.015, 1.963, 22.619], [2.259, 4.968, 22.579], [-2.21, 4.968, 22.578]]}}, {"contact_face": "(011)", "contact_strains_percent": [-0.1, -6.8], "area_angstrom2": 79.8, "formula": "Cd16Nb24Ni70Te36Zn16", "electron_barrier_eV": 0.83, "hole_barrier_eV": 0.64, "interface_energy_J_per_m2": 1.19, "rough_electron_barriers_at_the_semiconductors_upper_and_lower_faces_from_the_field_in_its_middle_eV": [1.06, 0.61], "depth_of_the_deepest_atom_whose_bonding_differs_from_the_bulks_angstrom": 3.4, "k_mesh": [4, 2, 1], "largest_force_eV_per_angstrom": 0.088, "relaxation_settled": true, "thickest_mixed_layer_angstrom": 0.0, "contact_atoms": 94, "contact_atoms_over_3.6_angstrom_from_the_semiconductors": 61, "structure_from_the_learned_potential": {"lattice_angstrom": [[4.468, 4.468, 0.0], [-8.936, 8.936, 0.0], [-3.501, 0.395, 41.012]], "species": ["Ni", "Ni", "Ni", "Ni", "Ni", "Ni", "Ni", "Ni", "Ni", "Nb", "Nb", "Nb", "Nb", "Nb", "Nb", "Ni", "Ni", "Ni", "Ni", "Ni", "Ni", "Ni", "Ni", "Ni", "Te", "Te", "Te", "Te", "Cd", "Cd", "Cd", "Cd", "Te", "Te", "Te", "Te", "Zn", "Zn", "Zn", "Zn", "Te", "Te", "Te", "Te", "Cd", "Cd", "Cd", "Cd", "Te", "Te", "Te", "Te", "Zn", "Zn", "Zn", "Zn", "Te", "Te", "Te", "Te", "Cd", "Cd", "Cd", "Cd", "Te", "Te", "Te", "Te", "Zn", "Zn", "Zn", "Zn", "Te", "Te", "Te", "Te", "Cd", "Cd", "Cd", "Cd", "Te", "Te", "Te", "Te", "Zn", "Zn", "Te", "Te", "Te", "Zn", "Te", "Zn", "Ni", "Ni", "Ni", "Ni", "Ni", "Ni", "Ni", "Nb", "Nb", "Nb", "Nb", "Nb", "Nb", "Ni", "Ni", "Ni", "Ni", "Ni", "Ni", "Ni", "Ni", "Ni", "Ni", "Ni", "Ni", "Ni", "Ni", "Ni", "Ni", "Ni", "Ni", "Nb", "Nb", "Nb", "Nb", "Nb", "Nb", "Ni", "Ni", "Ni", "Ni", "Ni", "Ni", "Ni", "Ni", "Ni", "Ni", "Ni", "Ni", "Ni", "Ni", "Ni", "Ni", "Ni", "Ni", "Nb", "Nb", "Nb", "Nb", "Nb", "Nb", "Ni", "Ni", "Ni", "Ni", "Ni", "Ni", "Ni", "Ni", "Ni"], "cartesian_positions_angstrom": [[-2.035, 3.788, -16.938], [-7.998, 9.767, -16.925], [-5.024, 6.77, -16.905], [0.414, 3.274, -16.61], [-2.559, 6.243, -16.602], [-5.528, 9.257, -16.583], [-2.204, 9.594, -16.013], [-5.172, 12.582, -15.984], [0.775, 6.605, -15.985], [-7.11, 7.688, -15.696], [-4.134, 4.653, -15.702], [-1.158, 1.699, -15.671], [-3.848, 7.956, -15.074], [-0.881, 4.954, -15.069], [-6.832, 10.918, -15.046], [1.605, 4.46, -14.907], [-1.372, 7.455, -14.894], [-4.314, 10.458, -14.844], [-5.506, 6.281, -14.151], [-8.47, 9.266, -14.019], [-2.627, 3.205, -14.006], [-2.975, 5.828, -13.81], [-5.903, 8.876, -13.788], [0.001, 2.878, -13.791], [-3.166, 11.551, -12.904], [2.701, 5.352, -12.904], [-0.414, 8.576, -12.908], [-1.261, 4.652, -12.27], [-4.077, 7.676, -12.151], [1.816, 1.765, -12.003], [-2.266, 2.521, -10.45], [-2.322, 11.082, -10.046], [-4.2, 6.734, -9.367], [0.252, 2.181, -9.368], [-4.89, 11.136, -9.317], [-0.262, 6.708, -9.351], [0.026, 8.799, -7.803], [-4.481, 8.96, -7.818], [-0.018, -0.014, -7.849], [0.043, 4.497, -7.886], [-2.234, 8.936, -6.376], [-6.702, 8.936, -6.376], [2.234, 4.468, -6.376], [-2.234, 4.468, -6.376], [-2.234, 6.702, -4.653], [-6.702, 6.702, -4.653], [2.234, 2.234, -4.653], [2.234, 6.702, -4.653], [0.0, 6.702, -2.929], [-4.468, 6.702, -2.929], [-4.468, 11.169, -2.929], [0.0, 2.234, -2.929], [0.0, 8.936, -1.464], [-4.468, 8.936, -1.464], [0.0, 0.0, -1.464], [0.0, 4.468, -1.464], [-2.234, 8.936, 0.0], [-6.702, 8.936, 0.0], [2.234, 4.468, 0.0], [-2.234, 4.468, 0.0], [-2.234, 6.702, 1.724], [-6.702, 6.702, 1.724], [2.234, 2.234, 1.724], [2.234, 6.702, 1.724], [0.0, 6.702, 3.447], [-4.468, 6.702, 3.447], [-4.468, 11.169, 3.447], [0.0, 2.234, 3.447], [0.0, 8.936, 4.912], [-4.468, 8.936, 4.912], [0.0, 0.0, 4.912], [0.0, 4.468, 4.912], [-2.234, 8.936, 6.376], [-6.702, 8.936, 6.376], [2.234, 4.468, 6.376], [-2.234, 4.468, 6.376], [-2.301, 6.69, 8.091], [-6.747, 6.716, 8.096], [2.241, 2.226, 8.121], [2.331, 6.687, 8.147], [-4.49, 7.056, 9.775], [-4.472, 10.927, 9.851], [0.045, 2.357, 9.919], [-0.014, 6.595, 9.88], [-4.637, 4.627, 10.416], [-4.433, 13.327, 10.578], [-2.36, 4.321, 12.078], [-2.014, 9.452, 12.405], [2.51, 4.096, 12.725], [0.237, 6.471, 12.698], [-7.035, 8.783, 12.895], [-4.183, 8.234, 13.469], [-4.068, 5.678, 13.58], [-1.074, 2.691, 13.604], [1.497, 2.191, 14.0], [-1.45, 5.418, 14.054], [-1.222, 8.43, 14.544], [-4.174, 11.52, 14.547], [1.694, 5.586, 14.552], [-6.144, 6.613, 14.721], [-0.21, 0.6, 14.783], [-3.164, 3.616, 14.795], [0.115, 3.879, 15.382], [-5.811, 9.79, 15.419], [-2.918, 6.883, 15.451], [-3.319, 9.415, 15.651], [2.652, 3.431, 15.711], [-0.291, 6.47, 15.765], [-4.487, 5.28, 16.284], [-1.476, 2.31, 16.281], [-7.433, 8.254, 16.353], [1.028, 1.786, 16.599], [-1.972, 4.797, 16.61], [-4.993, 7.739, 16.678], [-1.578, 8.166, 17.07], [-4.556, 11.142, 17.044], [1.418, 5.198, 17.063], [-2.094, 10.629, 17.389], [3.894, 4.694, 17.401], [0.929, 7.695, 17.446], [-3.219, 6.514, 18.026], [-6.195, 9.508, 18.027], [-0.23, 3.543, 17.997], [-3.679, 9.043, 18.294], [2.29, 3.096, 18.292], [-0.678, 6.077, 18.306], [-4.854, 4.894, 18.92], [-7.829, 7.863, 18.942], [-1.86, 1.916, 18.918], [-5.308, 7.41, 19.19], [0.665, 1.462, 19.178], [-2.306, 4.449, 19.188], [-1.98, 7.757, 19.792], [-4.961, 10.737, 19.803], [1.008, 4.784, 19.791], [-2.49, 10.227, 20.148], [3.479, 4.282, 20.145], [0.505, 7.262, 20.145], [-3.562, 6.173, 20.575], [-6.543, 9.154, 20.576], [-0.574, 3.203, 20.567], [-4.07, 8.645, 20.927], [1.897, 2.699, 20.928], [-1.077, 5.676, 20.928], [-0.742, 8.99, 21.531], [-3.725, 11.973, 21.542], [2.242, 6.02, 21.537], [-5.668, 7.044, 21.804], [0.296, 1.104, 21.804], [-2.678, 4.075, 21.804], [-2.376, 7.358, 22.42], [-5.358, 10.339, 22.425], [0.609, 4.385, 22.425], [-2.832, 9.88, 22.692], [3.14, 3.939, 22.703], [0.154, 6.906, 22.693], [-3.964, 5.766, 23.314], [-6.953, 8.741, 23.314], [-0.983, 2.797, 23.33], [-4.476, 8.236, 23.649], [1.493, 2.296, 23.669], [-1.486, 5.267, 23.659]]}, "structure_relaxed_in_r2scan": {"lattice_angstrom": [[4.468, 4.468, 0.0], [-8.936, 8.936, 0.0], [-3.504, 0.394, 41.044]], "species": ["Ni", "Ni", "Ni", "Ni", "Ni", "Ni", "Ni", "Ni", "Ni", "Nb", "Nb", "Nb", "Nb", "Nb", "Nb", "Ni", "Ni", "Ni", "Ni", "Ni", "Ni", "Ni", "Ni", "Ni", "Te", "Te", "Te", "Te", "Cd", "Cd", "Cd", "Cd", "Te", "Te", "Te", "Te", "Zn", "Zn", "Zn", "Zn", "Te", "Te", "Te", "Te", "Cd", "Cd", "Cd", "Cd", "Te", "Te", "Te", "Te", "Zn", "Zn", "Zn", "Zn", "Te", "Te", "Te", "Te", "Cd", "Cd", "Cd", "Cd", "Te", "Te", "Te", "Te", "Zn", "Zn", "Zn", "Zn", "Te", "Te", "Te", "Te", "Cd", "Cd", "Cd", "Cd", "Te", "Te", "Te", "Te", "Zn", "Zn", "Te", "Te", "Te", "Zn", "Te", "Zn", "Ni", "Ni", "Ni", "Ni", "Ni", "Ni", "Ni", "Nb", "Nb", "Nb", "Nb", "Nb", "Nb", "Ni", "Ni", "Ni", "Ni", "Ni", "Ni", "Ni", "Ni", "Ni", "Ni", "Ni", "Ni", "Ni", "Ni", "Ni", "Ni", "Ni", "Ni", "Nb", "Nb", "Nb", "Nb", "Nb", "Nb", "Ni", "Ni", "Ni", "Ni", "Ni", "Ni", "Ni", "Ni", "Ni", "Ni", "Ni", "Ni", "Ni", "Ni", "Ni", "Ni", "Ni", "Ni", "Nb", "Nb", "Nb", "Nb", "Nb", "Nb", "Ni", "Ni", "Ni", "Ni", "Ni", "Ni", "Ni", "Ni", "Ni"], "cartesian_positions_angstrom": [[-2.046, 3.785, -16.946], [-8.006, 9.766, -16.905], [-5.02, 6.761, -16.897], [0.428, 3.293, -16.594], [-2.544, 6.262, -16.585], [-5.512, 9.28, -16.562], [-2.242, 9.559, -16.048], [-5.216, 12.542, -16.024], [0.743, 6.58, -16.009], [-7.112, 7.672, -15.747], [-4.142, 4.649, -15.736], [-1.178, 1.701, -15.716], [-3.853, 7.964, -15.042], [-0.88, 4.958, -15.072], [-6.825, 10.921, -15.016], [1.616, 4.467, -14.886], [-1.365, 7.476, -14.87], [-4.3, 10.482, -14.812], [-5.551, 6.258, -14.251], [-8.508, 9.213, -14.179], [-2.608, 3.239, -14.087], [-2.993, 5.83, -13.831], [-5.898, 8.88, -13.788], [-0.011, 2.864, -13.805], [-3.111, 11.608, -12.918], [2.754, 5.407, -12.942], [-0.388, 8.634, -12.928], [-1.283, 4.646, -12.274], [-4.049, 7.661, -12.145], [1.799, 1.776, -12.025], [-2.257, 2.543, -10.431], [-2.315, 11.076, -10.036], [-4.189, 6.734, -9.359], [0.26, 2.17, -9.359], [-4.88, 11.136, -9.313], [-0.257, 6.703, -9.343], [0.019, 8.798, -7.797], [-4.484, 8.958, -7.823], [-0.016, -0.024, -7.845], [0.044, 4.495, -7.882], [-2.234, 8.936, -6.376], [-6.702, 8.936, -6.376], [2.234, 4.468, -6.376], [-2.234, 4.468, -6.376], [-2.234, 6.702, -4.653], [-6.702, 6.702, -4.653], [2.234, 2.234, -4.653], [2.234, 6.702, -4.653], [0.0, 6.702, -2.929], [-4.468, 6.702, -2.929], [-4.468, 11.169, -2.929], [0.0, 2.234, -2.929], [0.0, 8.936, -1.464], [-4.468, 8.936, -1.464], [0.0, 0.0, -1.464], [0.0, 4.468, -1.464], [-2.234, 8.936, 0.0], [-6.702, 8.936, 0.0], [2.234, 4.468, 0.0], [-2.234, 4.468, 0.0], [-2.234, 6.702, 1.724], [-6.702, 6.702, 1.724], [2.234, 2.234, 1.724], [2.234, 6.702, 1.724], [0.0, 6.702, 3.447], [-4.468, 6.702, 3.447], [-4.468, 11.169, 3.447], [0.0, 2.234, 3.447], [0.0, 8.936, 4.912], [-4.468, 8.936, 4.912], [0.0, 0.0, 4.912], [0.0, 4.468, 4.912], [-2.234, 8.936, 6.376], [-6.702, 8.936, 6.376], [2.234, 4.468, 6.376], [-2.234, 4.468, 6.376], [-2.327, 6.69, 8.083], [-6.757, 6.713, 8.091], [2.229, 2.226, 8.112], [2.316, 6.69, 8.138], [-4.507, 7.062, 9.762], [-4.488, 10.912, 9.842], [0.028, 2.358, 9.916], [-0.025, 6.601, 9.869], [-4.69, 4.634, 10.421], [-4.483, 13.323, 10.507], [-2.348, 4.374, 12.069], [-2.051, 9.444, 12.418], [2.469, 4.047, 12.748], [0.268, 6.532, 12.657], [-7.048, 8.783, 12.888], [-4.196, 8.19, 13.385], [-4.03, 5.682, 13.595], [-1.071, 2.758, 13.59], [1.552, 2.136, 14.032], [-1.388, 5.414, 14.044], [-1.194, 8.452, 14.542], [-4.186, 11.532, 14.519], [1.695, 5.617, 14.527], [-6.116, 6.618, 14.708], [-0.225, 0.605, 14.789], [-3.116, 3.647, 14.812], [0.137, 3.899, 15.388], [-5.804, 9.768, 15.424], [-2.906, 6.893, 15.41], [-3.311, 9.396, 15.652], [2.652, 3.441, 15.724], [-0.271, 6.5, 15.768], [-4.485, 5.277, 16.287], [-1.482, 2.308, 16.286], [-7.449, 8.235, 16.348], [1.022, 1.797, 16.604], [-1.954, 4.823, 16.62], [-4.992, 7.722, 16.686], [-1.57, 8.181, 17.067], [-4.56, 11.129, 17.034], [1.428, 5.207, 17.072], [-2.084, 10.635, 17.416], [3.899, 4.711, 17.409], [0.949, 7.723, 17.461], [-3.223, 6.512, 18.025], [-6.204, 9.5, 18.019], [-0.236, 3.543, 17.996], [-3.677, 9.041, 18.294], [2.295, 3.097, 18.3], [-0.662, 6.091, 18.301], [-4.861, 4.893, 18.935], [-7.841, 7.861, 18.946], [-1.863, 1.913, 18.936], [-5.308, 7.418, 19.209], [0.665, 1.47, 19.199], [-2.296, 4.463, 19.212], [-1.993, 7.746, 19.797], [-4.977, 10.717, 19.798], [0.992, 4.769, 19.796], [-2.488, 10.23, 20.157], [3.476, 4.285, 20.16], [0.51, 7.265, 20.158], [-3.564, 6.178, 20.582], [-6.55, 9.152, 20.588], [-0.578, 3.204, 20.581], [-4.055, 8.656, 20.943], [1.909, 2.715, 20.951], [-1.065, 5.694, 20.95], [-0.753, 8.983, 21.534], [-3.741, 11.961, 21.541], [2.228, 6.008, 21.542], [-5.672, 7.054, 21.81], [0.297, 1.106, 21.807], [-2.676, 4.082, 21.81], [-2.384, 7.351, 22.438], [-5.364, 10.332, 22.441], [0.598, 4.381, 22.441], [-2.828, 9.889, 22.733], [3.143, 3.948, 22.749], [0.16, 6.915, 22.738], [-3.992, 5.744, 23.314], [-6.984, 8.722, 23.309], [-1.012, 2.772, 23.318], [-4.488, 8.223, 23.668], [1.478, 2.287, 23.68], [-1.504, 5.258, 23.677]]}}], "notes_on_the_results": {"notes": ["in cells 1 and 2 the two interfaces together are rich in the semiconductor's anions, as the search could choose among a face's endings and add atoms; a real contact with fewer to draw on could have another barrier", "the search could add or remove atoms at the chemical potentials given, as if from a reservoir, and the interface energy includes what that gained; had the two crystals been their only source, with pure elements left over or the alloy's proportions shifted, the same cells would give 1.47 J/m², or less if those elements reacted in turn", "along (001) this ordered alloy is a stack of pure planes, and the search tried only three of each face's four endings, so which parent compound's layer meets the contact, and a surplus of up to a plane, may come from that limit or from only a slight preference"]}, "run_times": ["structure search with the learned potential PET-MAD, 2 runs (78 to 162 atoms): 546 to 1,019 s each on 16 vCPUs (AMD EPYC).", "r²SCAN relaxation in our DFT code, 2 runs (78 to 162 atoms): 86 to 429 s each on 16 vCPUs (AMD EPYC, Intel Xeon).", "r²SCAN single point in our DFT code (78 atoms): 361 s on 16 vCPUs (Intel Xeon).", "r²SCAN single point in our DFT code (162 atoms): 166 s on 60 vCPUs (AMD EPYC)."]}